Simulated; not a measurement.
{"formula": "GdBiO4", "space_group": "C2/c", "property": "shifts of the vibrations at Γ with pressure", "method": {"name": "harmonic modes at Γ, from force constants by displacements in r²SCAN, in cells with 2% less and more volume, with the shape and atoms relaxed, in the same magnetic order", "program": "The DFT code, with our own scripts for the modes and their slopes", "known_error": "We haven't tested a magnet's slopes against measurement, but in 14 insulators without moments, half of 62 measured slopes, all under 10 cm⁻¹ per GPa, were met within 0.4."}, "notes": ["A Grüneisen parameter is −d ln ν/d ln V, and a slope is that times the frequency over the bulk modulus, both at zero pressure and 0 K.", "In our tests, two codes' Grüneisen parameters differed by up to 0.15 for lines above 170 cm⁻¹, and mostly by up to 0.4 for those from 90 to 150, and none under 90 was compared. For a line near 90 cm⁻¹ that pressure softens fast, they were −5.9 and −4.4.", "Polar modes are taken at their transverse frequencies.", "The cell's angles change too, so the axes' changes needn't add up to the volume's.", "The vibrations are calculated without spin–orbit coupling, which can shift them with such heavy atoms.", "The remaining notes are on the crystal's structure and ground state.", "The gap in r²SCAN is typically 20 to 30% too narrow, by our tests.", "r²SCAN can choose the wrong magnetic order, or give one to a crystal that really has none."], "values": {"highest_mode_slope_cm-1_per_GPa": 4.8, "highest_mode_gruneisen_parameter": 1.02, "least_gruneisen_parameter_of_modes_from_50_cm-1": -0.7, "modes": [{"frequency_cm-1": 92, "symmetry": "Ag", "allowed_in": "Raman", "gruneisen_parameter": 2.0, "slope_cm-1_per_GPa": 1.4, "kinetic_energy_and_motion": "Bi 58%, Gd 32%"}, {"frequency_cm-1": 97, "symmetry": "Bg", "allowed_in": "Raman", "gruneisen_parameter": 1.6, "slope_cm-1_per_GPa": 1.2, "kinetic_energy_and_motion": "Bi 65%, Gd 31%"}, {"frequency_cm-1": 116, "symmetry": "Bg", "allowed_in": "Raman", "gruneisen_parameter": 1.2, "slope_cm-1_per_GPa": 1.1, "kinetic_energy_and_motion": "Gd 71%, Bi 27%"}, {"frequency_cm-1": 125, "symmetry": "Au", "allowed_in": "infrared", "gruneisen_parameter": 1.3, "slope_cm-1_per_GPa": 1.2, "kinetic_energy_and_motion": "Gd 53%, Bi 42%"}, {"frequency_cm-1": 126, "symmetry": "Bu", "allowed_in": "infrared", "gruneisen_parameter": -0.7, "slope_cm-1_per_GPa": -0.7, "kinetic_energy_and_motion": "O 44%, Bi 35%, Gd 21%"}, {"frequency_cm-1": 138, "symmetry": "Bu", "allowed_in": "infrared", "gruneisen_parameter": 1.1, "slope_cm-1_per_GPa": 1.1, "kinetic_energy_and_motion": "O 61%, Gd 33%"}, {"frequency_cm-1": 150, "symmetry": "Bg", "allowed_in": "Raman", "gruneisen_parameter": 1.3, "slope_cm-1_per_GPa": 1.4, "kinetic_energy_and_motion": "Gd 72%, Bi 23%"}, {"frequency_cm-1": 173, "symmetry": "Bu", "allowed_in": "infrared", "gruneisen_parameter": 1.31, "slope_cm-1_per_GPa": 1.7, "kinetic_energy_and_motion": "Gd 50%, O 29%, Bi 21%"}, {"frequency_cm-1": 173, "symmetry": "Ag", "allowed_in": "Raman", "gruneisen_parameter": 1.61, "slope_cm-1_per_GPa": 2.1, "kinetic_energy_and_motion": "Gd 65%, Bi 25%"}, {"frequency_cm-1": 185, "symmetry": "Bg", "allowed_in": "Raman", "gruneisen_parameter": 1.04, "slope_cm-1_per_GPa": 1.4, "kinetic_energy_and_motion": "Bi 72%, Gd 22%"}, {"frequency_cm-1": 201, "symmetry": "Ag", "allowed_in": "Raman", "gruneisen_parameter": 1.8, "slope_cm-1_per_GPa": 2.7, "kinetic_energy_and_motion": "O 97%"}, {"frequency_cm-1": 205, "symmetry": "Bu", "allowed_in": "infrared", "gruneisen_parameter": 1.42, "slope_cm-1_per_GPa": 2.2, "kinetic_energy_and_motion": "O 60%, Bi 22%, Gd 18%; stretches Bi–O"}, {"frequency_cm-1": 212, "symmetry": "Au", "allowed_in": "infrared", "gruneisen_parameter": -0.14, "slope_cm-1_per_GPa": -0.2, "kinetic_energy_and_motion": "O 92%"}, {"frequency_cm-1": 255, "symmetry": "Au", "allowed_in": "infrared", "gruneisen_parameter": 1.3, "slope_cm-1_per_GPa": 2.5, "kinetic_energy_and_motion": "O 98%; stretches Bi–O"}, {"frequency_cm-1": 279, "symmetry": "Bg", "allowed_in": "Raman", "gruneisen_parameter": 1.44, "slope_cm-1_per_GPa": 3.0, "kinetic_energy_and_motion": "O 94%"}, {"frequency_cm-1": 291, "symmetry": "Ag", "allowed_in": "Raman", "gruneisen_parameter": 1.17, "slope_cm-1_per_GPa": 2.5, "kinetic_energy_and_motion": "O 93%"}, {"frequency_cm-1": 296, "symmetry": "Ag", "allowed_in": "Raman", "gruneisen_parameter": 0.96, "slope_cm-1_per_GPa": 2.1, "kinetic_energy_and_motion": "O 97%"}, {"frequency_cm-1": 337, "symmetry": "Bu", "allowed_in": "infrared", "gruneisen_parameter": 1.5, "slope_cm-1_per_GPa": 3.8, "kinetic_energy_and_motion": "O 94%"}, {"frequency_cm-1": 338, "symmetry": "Bg", "allowed_in": "Raman", "gruneisen_parameter": 1.8, "slope_cm-1_per_GPa": 4.5, "kinetic_energy_and_motion": "O 97%"}, {"frequency_cm-1": 358, "symmetry": "Bu", "allowed_in": "infrared", "gruneisen_parameter": 1.42, "slope_cm-1_per_GPa": 3.8, "kinetic_energy_and_motion": "O 98%"}, {"frequency_cm-1": 360, "symmetry": "Au", "allowed_in": "infrared", "gruneisen_parameter": 1.35, "slope_cm-1_per_GPa": 3.6, "kinetic_energy_and_motion": "O 93%"}, {"frequency_cm-1": 372, "symmetry": "Bg", "allowed_in": "Raman", "gruneisen_parameter": 1.53, "slope_cm-1_per_GPa": 4.2, "kinetic_energy_and_motion": "O 98%; stretches Bi–O"}, {"frequency_cm-1": 422, "symmetry": "Bg", "allowed_in": "Raman", "gruneisen_parameter": 1.22, "slope_cm-1_per_GPa": 3.8, "kinetic_energy_and_motion": "O 100%"}, {"frequency_cm-1": 441, "symmetry": "Ag", "allowed_in": "Raman", "gruneisen_parameter": 0.99, "slope_cm-1_per_GPa": 3.2, "kinetic_energy_and_motion": "O 98%"}, {"frequency_cm-1": 472, "symmetry": "Bu", "allowed_in": "infrared", "gruneisen_parameter": 1.2, "slope_cm-1_per_GPa": 4.2, "kinetic_energy_and_motion": "O 90%; stretches Bi–O"}, {"frequency_cm-1": 509, "symmetry": "Au", "allowed_in": "infrared", "gruneisen_parameter": 1.06, "slope_cm-1_per_GPa": 4.0, "kinetic_energy_and_motion": "O 99%"}, {"frequency_cm-1": 538, "symmetry": "Ag", "allowed_in": "Raman", "gruneisen_parameter": 1.24, "slope_cm-1_per_GPa": 5.0, "kinetic_energy_and_motion": "O 98%; stretches Bi–O"}, {"frequency_cm-1": 561, "symmetry": "Au", "allowed_in": "infrared", "gruneisen_parameter": 1.18, "slope_cm-1_per_GPa": 4.9, "kinetic_energy_and_motion": "O 99%; stretches Bi–O"}, {"frequency_cm-1": 565, "symmetry": "Bu", "allowed_in": "infrared", "gruneisen_parameter": 1.24, "slope_cm-1_per_GPa": 5.2, "kinetic_energy_and_motion": "O 94%; stretches Bi–O"}, {"frequency_cm-1": 587, "symmetry": "Bg", "allowed_in": "Raman", "gruneisen_parameter": 1.15, "slope_cm-1_per_GPa": 5.0, "kinetic_energy_and_motion": "O 98%; stretches Bi–O"}, {"frequency_cm-1": 602, "symmetry": "Au", "allowed_in": "infrared", "gruneisen_parameter": 1.14, "slope_cm-1_per_GPa": 5.1, "kinetic_energy_and_motion": "O 99%; stretches Bi–O"}, {"frequency_cm-1": 613, "symmetry": "Bg", "allowed_in": "Raman", "gruneisen_parameter": 1.2, "slope_cm-1_per_GPa": 5.5, "kinetic_energy_and_motion": "O 96%; stretches Bi–O"}, {"frequency_cm-1": 632, "symmetry": "Ag", "allowed_in": "Raman", "gruneisen_parameter": 1.02, "slope_cm-1_per_GPa": 4.8, "kinetic_energy_and_motion": "O 98%; stretches Bi–O"}], "bulk_modulus_GPa": 135, "percent_change_of_axes_for_1_percent_of_volume": {"a": 0.23, "b": 0.44, "c": 0.23}}, "structure": {"cell": {"a": 7.266, "b": 11.217, "c": 5.268, "beta": 130.63}, "sites": [["Gd", "4e", 0, 0.1359, 0.25], ["Bi", "4e", 0, 0.6015, 0.25], ["O", "8f", 0.1711, 0.2831, 0.6674], ["O", "8f", 0.2429, 0.4719, 0.2311]], "relaxed_in": "r²SCAN", "starting_structure": "a guess, made by putting other elements into another crystal's structure, and relaxing or resizing it with learned potentials"}, "ground_state": {"method": "r²SCAN", "program": "dft", "energy_above_hull_meV_per_atom": 6, "magnetic_order": "antiferromagnetic"}, "notes_on_the_results": {"notes": ["A separate calculation of its harmonic spectrum, by frozen waves, found no imaginary mode at its own wavevectors.", "The remaining notes are on the crystal's structure and ground state.", "The crystal lies 6 meV per atom above another structure of this formula, one built by analogy with a form of PrBiO₄, in space group P2_1/c."]}, "run_times": {"this_property": ["r²SCAN relaxation in a fixed cell, 9 runs (12 atoms, 224 k-points, spin-polarised): from 27 s (2 steps) to 61 s (5 steps) on 16 vCPUs (AMD EPYC), summing to 6.6 min.", "r²SCAN finite-difference Γ-point phonons with their ground state, 3 runs (12 atoms, 144 k-points, spin-polarised): 5.2 to 7.4 min each on 16 vCPUs (AMD EPYC), summing to 19 min.", "Together these used 7.0 vCPU-hours."]}}